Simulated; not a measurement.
{"formula": "VO(SeO3)·H2O", "space_group": "P-1", "property": "altermagnetism and spin splitting", "method": {"name": "r²SCAN+U+rVV10 (U = 1 eV on V)", "program": "dft", "known_error": "Its classing of a given order agreed with a second analysis for all 137 antiferromagnets in our tests, so it is as sure as the calculated order and structure."}, "notes": ["These values belong to the calculated collinear order, which may well not be the real one, and another order would have others.", "The remaining notes are on the crystal's structure and ground state.", "r²SCAN+U+rVV10 can choose the wrong magnetic order, or give one to a crystal that really has none.", "A U can give moments to a compound with one d electron that really has none, as it does the metal SrVO₃, and VO₂, whose ions really pair."], "caution": "The crystal's structure or ground state is in some doubt; see the notes after the results.", "values": {"is_altermagnet": false, "largest_spin_moment_within_a_sphere_μB": 0.71}, "structure": {"cell": {"a": 5.815, "b": 6.062, "c": 6.291, "alpha": 93.61, "beta": 101.22, "gamma": 116.16}, "sites": [["V", "2i", 0.2272, 0.2091, 0.1891], ["H", "2i", 0.3122, 0.7974, 0.0496], ["H", "2i", 0.4777, 0.8893, 0.2938], ["Se", "2i", 0.1524, 0.3082, 0.6596], ["O", "2i", 0.1105, 0.4016, 0.2102], ["O", "2i", 0.1271, 0.1111, 0.8584], ["O", "2i", 0.3071, 0.192, 0.5129], ["O", "2i", 0.3611, 0.9201, 0.1787], ["O", "2i", 0.3977, 0.5776, 0.8066]], "relaxed_in": "r²SCAN+U+rVV10 (U = 1 eV on V)", "starting_structure": "a calculated one from the Materials Project"}, "ground_state": {"method": "r²SCAN+U+rVV10", "program": "dft", "energy_above_hull_meV_per_atom": 8, "magnetic_order": "antiferromagnetic", "kind_of_order_is_decided_in_this_method": false}, "notes_on_the_results": {"notes": ["In the calculated order, spins are opposed in all of the V–V pairs at 3.16 Å. The real crystal's pattern can be another.", "It isn't an altermagnet, since a translation takes one spin's atoms to the other's, which makes the two spins' bands the same at every k-point. None of the orders that were searched is one.", "The remaining notes are on the crystal's structure and ground state.", "The magnetic order is undecided, since the lowest states are too close to rank with confidence.", "The gap depends on the order: in r²SCAN+U+rVV10 and on the same k-points, another state, with a net moment of 1.0 μB per formula unit, has a gap that is 0.19 eV narrower."]}}